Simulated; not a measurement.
{"formula": "Na2RaCoV2O8", "space_group": "P-3", "property": "electric field gradients and quadrupole couplings", "method": {"name": "r²SCAN+U (U = 2.3 eV on Co and 1 eV on V)", "program": "dft", "known_error": "In our tests on 74 crystals, none a known magnet or with a U, 83 quadrupole couplings lay typically 10% from the measured ones, but small ones can be far off, and in four salts with nearly degenerate d orbitals Fe's Mössbauer splittings were mostly 1.6 to 3 times too large."}, "notes": ["The gradients are for atoms at rest. Vzz is the tensor's principal value of largest size. A coupling is the size of eQVzz/h, for the isotope's tabulated quadrupole moment Q (Stone, IAEA, INDC(NDS)-0833, 2021). A site's number counts its element's sites in the structure's order.", "We haven't compared a gradient at Ra with measurement, so the known error doesn't cover it.", "The gradients are those of the magnetic state, whose order, uneven filling of the orbitals or slight distortion can give a site a gradient or an asymmetry that the structure's symmetry forbids. Where it makes a site's atoms differ, the largest is given. An NQR line leaves out the hyperfine field of that order, which would split it.", "The values leave out spin–orbit coupling.", "The remaining notes are on the crystal's structure and ground state.", "Nearly all the compounds of Ra from which the hull is built are copies of like elements' compounds, so a missing competing phase is likelier than usual.", "In our tests on oxides, the gap in r²SCAN with a U missed measured ones by 0.5 eV on average, and was about as often too wide as too narrow.", "r²SCAN+U can choose the wrong magnetic order, or give one to a crystal that really has none.", "With a U, an order of the d orbitals can distort a crystal far more than it really does."], "caution": "The crystal's structure or ground state is in some doubt; see the notes after the results.", "values": {"sites": {"Na": {"Vzz_1e21_V_per_m2": 0.59, "asymmetry": 0.11, "Vzz_axis": "along c (towards a neighbouring O)", "isotope": "23Na", "quadrupole_coupling_size_MHz": 1.47, "highest_NQR_line_MHz": 0.739}, "Ra": {"Vzz_1e21_V_per_m2": -32.2, "asymmetry": 0.0}, "Co": {"Vzz_1e21_V_per_m2": 9.43, "asymmetry": 0.22, "isotope": "59Co", "quadrupole_coupling_size_MHz": 95.8, "highest_NQR_line_MHz": 20.4}, "V": {"Vzz_1e21_V_per_m2": -1.56, "asymmetry": 0.04, "isotope": "51V", "quadrupole_coupling_size_MHz": 1.96, "highest_NQR_line_MHz": 0.42}, "O1": {"Vzz_1e21_V_per_m2": 1.08, "asymmetry": 0.06, "isotope": "17O", "quadrupole_coupling_size_MHz": 0.666, "highest_NQR_line_MHz": 0.2}, "O2": {"Vzz_1e21_V_per_m2": 3.06, "asymmetry": 0.27, "isotope": "17O", "quadrupole_coupling_size_MHz": 1.89, "highest_NQR_line_MHz": 0.56}}}, "structure": {"cell": {"a": 5.543, "c": 7.161}, "sites": [["Na", "2d", "1/3", "2/3", 0.3282], ["Ra", "1a", 0, 0, 0], ["Co", "1b", 0, 0, 0.5], ["V", "2d", "1/3", "2/3", 0.7566], ["O", "2d", "1/3", "2/3", 0.9924], ["O", "6g", 0.0989, 0.3401, 0.6745]], "relaxed_in": "r²SCAN+U (U = 2.3 eV on Co and 1 eV on V)", "starting_structure": "a guess, made by putting other elements into another crystal's structure, with its cell estimated from like compounds, by learned potentials and a fit to DFT's volumes"}, "ground_state": {"method": "r²SCAN+U", "program": "dft", "energy_above_hull_meV_per_atom": 0, "magnetic_order": "ferromagnetic", "kind_of_order_is_decided_in_this_method": false}, "notes_on_the_results": {"notes": ["The remaining notes are on the crystal's structure and ground state.", "The crystal's relaxation began in space group P-3m1 with 14 atoms in the primitive cell, and didn't keep that symmetry.", "The magnetic order is undecided, since the lowest states are too close to rank with confidence.", "The gap depends on the order: in r²SCAN+U and on the same k-points, another state, with opposed spins and no net moment, has a gap that is 0.06 eV wider.", "The electrons with a U may settle in several states, and this is the lowest that a search found in this cell."]}, "run_times": {"this_property": ["r²SCAN+U single point with electric field gradients (14 atoms, 224 k-points, spin-polarised): 60 s on 16 vCPUs (Intel Xeon)."]}}